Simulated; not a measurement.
{"formula": "Y4SbSe2", "space_group": "Cmcm", "property": "Mössbauer parameters", "of": {"nucleus": "121Sb"}, "method": {"name": "r²SCAN+rVV10", "program": "dft", "known_error": "In our tests its isomer shifts missed 16 measured ones by 0.5 mm/s on average, and its quadrupole couplings missed 83 measured ones of various elements, three of them Sb's, by 10% in the median."}, "notes": ["The parameters are for atoms at rest. Velocities are for the γ ray of 37.13 keV. The coupling is eQVzz, for the ground level's tabulated quadrupole moment Q of −543 mb (Stone, IAEA, INDC(NDS)-0833, 2021).", "The isomer shift is against InSb, from the density at the nucleus by a straight line that is fitted to the measured shifts of 16 sites. In our tests that line put InSb itself at +0.47 mm/s, and not at zero. How well it ranks similar crystals hasn't been tested.", "Spin–orbit coupling is left out, which can move the gradients at and beside Sb. In our tests it moved some heavy elements' by next to nothing, and Bi's in Bi₂Se₃ by over half.", "Where the asymmetry is near 1, the signs and Vzz's axis say little."], "structure": {"cell": {"a": 4.108, "b": 13.184, "c": 13.662}, "sites": [["Y", "4a", 0, 0, 0], ["Y", "4c", 0, 0.4352, 0.25], ["Y", "8f", 0, 0.2716, 0.6219], ["Sb", "4c", 0, 0.1053, 0.25], ["Se", "8f", 0, 0.3641, 0.0601]], "relaxed_in": "r²SCAN+rVV10", "starting_structure": "a calculated one from the Alexandria database"}, "values": {"sites": {"Sb": {"isomer_shift_mm_per_s": 1.57, "quadrupole_coupling_mm_per_s": -6.19, "Vzz_1e21_V_per_m2": 14.1, "asymmetry": 0.9, "Vzz_axis": "along c"}}}, "ground_state": {"method": "r²SCAN+rVV10", "program": "dft", "energy_above_hull_meV_per_atom": 30, "magnetic_order": "none"}, "notes_on_the_results": {"notes": ["By Löwdin's projections, Sb's valence shell holds 1.51 s and 3.92 p electrons, of which the p orbital along the axis of Vzz holds 1.28 electrons, and the two across it 1.32 each on average. These counts move charge from anions to cations, so they compare only between sites with like neighbours, and to about 0.03 electron. In our tests an imbalance of under 0.2 electron followed the gradient poorly. In a few test crystals an s electron was worth about −19 mm/s of shift, and a p electron +1."]}, "run_times": {"this_property": ["r²SCAN+rVV10 single point with electric field gradients, 2 runs (14 atoms): 9 s (240 k-points) and 13 s (576 k-points) on 16 vCPUs (AMD EPYC).", "r²SCAN+rVV10 single point (14 atoms, 240 k-points): 25 s on 16 vCPUs (Intel Xeon).", "Together these used 13 vCPU-minutes."]}}